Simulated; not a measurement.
{"fragment": "CHNH2", "formula": "CH3N", "face": "RuAl(110)", "about": "Part of a network of reactions for the thermal atomic layer deposition of RuAl on itself. The slab was cut from the crystal at rev-vdW-DF2's lattice (a = 2.993 Å), and is 6.3 Å thick, with its lowest 50% of atoms held and Al and Ru outermost. In rev-vdW-DF2 its surface energy is 42% above that of the lowest face that was tried, (100), at chemical potentials midway between those of the film's equilibria with its two neighbouring solids. In rev-vdW-DF2's tests of this slab with Cl, CO and an adatom, a finer k-mesh than the energies' moved an energy of adsorption by up to 0.007 eV (0.4%), a wider cell (where the site was the same) by 0.01 eV (0.6%), and more held layers by 0.05 eV (2.7%), where the percentages are of those energies' mean size. The clean slab has no moment in rev-vdW-DF2, but r²SCAN+rVV10 has a magnetic state that is 1 meV an atom lower, which isn't used.", "method": "Plane-wave PAW DFT. rev-vdW-DF2 made the structures and vibrations, from starts that learned potentials proposed, and r²SCAN+rVV10, optB88-vdW and RPBE are single points on those structures. optB88-vdW is close kin to rev-vdW-DF2, so their agreement shows little, and RPBE has no dispersion, so it binds large fragments too weakly. A star marks what is adsorbed. Each fragment is alone in its cell on a clean face, where a film that grows is crowded and rough. Energies are electronic, with no zero-point energy unless they say so. The slab is Al32Ru32, with its lowest 32 atoms held, in a cell of 1.01 nm² by 22.5 Å, with a dipole correction. Its k-mesh is 2×2 shifted for structures and 3×3 for energies, which are extrapolated from a Gaussian smearing of 0.2 eV. Each energy had a search for lower electronic states. rev-vdW-DF2's also tested for a magnet, and the other methods have spin only where it found one. Free molecules and solids were relaxed in rev-vdW-DF2 too, in cells and meshes of their own, and each method has one cutoff for them and the slab. Atoms count as bonded within 1.22 times the sum of their covalent radii plus 0.1 Å, and hollows of different stacking aren't told apart. Wavenumbers are with the slab held still, so by the reduced mass the stretch of a bond to one of its atoms is too low, by up to about half where that atom is much the lighter.", "search": "The learned potential PET-MAD relaxed 40 starts, which were made by docking it at random sites. It then tried 16 changes to the lowest. Another learned potential relaxed 96 more starts. DFT relaxed 3 of the proposed structures.", "known_errors": ["Against 9 binding energies of H, O and small molecules on Ru, Rh and Ir, derived from measurements, the mean absolute error was 0.33 eV (29% of the mean size) in rev-vdW-DF2, 0.49 (43%) in r²SCAN+rVV10, 0.33 (29%) in optB88-vdW and 0.29 (25%) in RPBE. In rev-vdW-DF2, all of them were too strong. RPBE's error is mostly that of NH₃ and two alkanes, which it binds too weakly or not at all. In rev-vdW-DF2, 7 differences between them of over 0.2 eV (0.61 on average) were 25% off, and 100% had the right sign. So rev-vdW-DF2 missed our pass mark (0.2 eV and 25%, with differences under 50% off and 85% right in sign). Trends between faces are barely tested. No measured case had a halogen, a precursor or a large ligand, or was on Mo or a compound.", "A random 75 early fragments were searched again, about three times as hard and from another seed. In rev-vdW-DF2 that found a state over 0.1 eV lower (3% of a mean formation energy) in 6 of them, by at most 0.8 eV. The larger ones among them had had about 50 to 65 starts on PET-MAD, where later ones have 112."], "formation_energy_eV": {"reaction": "CH4(g) + NH3(g) → CHNH2* + 2 H2(g)", "rev-vdW-DF2": 0.65, "r²SCAN+rVV10": 0.68, "optB88-vdW": 0.69, "RPBE": 1.49, "range": "0.84 eV, 96% of their mean size (0.04 eV without RPBE)", "signs": "agree"}, "in_rev-vdW-DF2": {"bonded": "C to 1 Al and 2 Ru; N to 1 Al", "bonds_to_the_slab_Å": {"C1–Ru(s)": [2.06, 2.06], "C1–Al(s)": [2.42], "N3–Al(s)": [2.03]}, "own_bonds_Å": {"C1–H2": 1.11, "C1–N3": 1.51, "N3–H4": 1.03, "N3–H5": 1.03}, "bader_charge_e": -0.61, "bader_charges_e": {"C1": -0.2, "H2": 0.03, "N3": -1.17, "H4": 0.36, "H5": 0.36}, "work_function_eV": {"clean": 4.91, "with_it": 4.26}, "d_band_centre_of_the_bonded_atoms_when_clean_eV": -0.83, "largest_move_of_a_slab_atom_Å": 0.13, "poses_and_their_eV_above_it_on_the_structures_mesh": [["C to 1 Al and 2 Ru; N to 1 Ru", -0.02], ["C to 1 Al and 2 Ru; N to 1 Al", 0.0], ["C to 1 Ru", 0.33]], "structure_Å": "C1 0.00 0.00 1.47; H2 -0.61 0.43 2.28; N3 1.15 -0.81 2.02; H4 1.80 -0.24 2.59; H5 0.83 -1.61 2.59; Al(s) 1.61 -1.14 0.07; Ru(s) 0.62 1.37 0.07; Ru(s) -1.08 -1.05 0.07"}, "run_times": ["a search for a fragment's poses with the learned potential PET-MAD (69 atoms): 166 s on 16 vCPUs (Intel Xeon).", "relaxations with a learned potential, and not DFT (69 atoms): 4 s on one shared H100.", "rev-vdW-DF2 relaxation of a slab, 4 runs (64 to 69 atoms): 22 to 60 s each on 16 vCPUs (AMD EPYC).", "rev-vdW-DF2 single point on a slab, with a search for lower electronic states, 4 runs (64 to 69 atoms): 40 to 566 s each on 16 vCPUs (Intel Xeon).", "r²SCAN+rVV10 single point on a slab, with a search for lower electronic states, 2 runs (64 to 69 atoms): 60 to 96 s each on 16 vCPUs (AMD EPYC).", "optB88-vdW single point on a slab, with a search for lower electronic states, 2 runs (64 to 69 atoms): 46 to 61 s each on 16 vCPUs (AMD EPYC, Intel Xeon).", "RPBE single point on a slab, with a search for lower electronic states, 2 runs (64 to 69 atoms): 22 to 36 s each on 16 vCPUs (AMD EPYC, Intel Xeon).", "rev-vdW-DF2 force constants of an adsorbate by finite differences in the DFT code (69 atoms): 612 s on 16 vCPUs (AMD EPYC)."]}